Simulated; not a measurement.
{"formula": "La2Ag3Ga", "space_group": "Imm2", "property": "electric field gradients and quadrupole couplings", "method": {"name": "r²SCAN", "program": "dft", "known_error": "In our tests on 74 crystals, 83 quadrupole couplings of various elements lay typically 10% from the measured ones, and within 25% four times in five, though small ones can be far off."}, "notes": ["The gradients are for atoms at rest. Vzz is the tensor's principal value of largest size. A coupling is the size of eQVzz/h, for the isotope's tabulated quadrupole moment Q (Stone, IAEA, INDC(NDS)-0833, 2021). A site's number counts its element's sites in the structure's order."], "caution": "Some of these results are doubtful; see the notes after them.", "structure": {"cell": {"a": 4.01, "b": 4.467, "c": 16.984}, "sites": [["La", "2a", 0, 0, 0], ["La", "2b", 0, 0.5, 0.2402], ["Ag", "2a", 0, 0, 0.4211], ["Ag", "2a", 0, 0, 0.5829], ["Ag", "2b", 0, 0.5, 0.815], ["Ga", "2b", 0, 0.5, 0.6578]], "relaxed_in": "r²SCAN", "starting_structure": "a calculated one from the Alexandria database"}, "values": {"sites": {"La1": {"Vzz_1e21_V_per_m2": -0.54, "asymmetry": 0.93, "isotope": "139La", "quadrupole_coupling_size_MHz": 2.68, "highest_NQR_line_MHz": 0.522}, "La2": {"Vzz_1e21_V_per_m2": -3.36, "asymmetry": 0.54, "isotope": "139La", "quadrupole_coupling_size_MHz": 16.7, "highest_NQR_line_MHz": 3.48}, "Ag1": {"Vzz_1e21_V_per_m2": -12.6, "asymmetry": 0.76}, "Ag2": {"Vzz_1e21_V_per_m2": 19.2, "asymmetry": 0.17}, "Ag3": {"Vzz_1e21_V_per_m2": -13.1, "asymmetry": 0.61}, "Ga": {"Vzz_1e21_V_per_m2": 8.78, "asymmetry": 0.5, "Vzz_axis": "along a", "isotope": "69Ga", "quadrupole_coupling_size_MHz": 36.3, "highest_NQR_line_MHz": 18.9}}}, "ground_state": {"method": "r²SCAN", "program": "dft", "energy_above_hull_meV_per_atom": 83, "magnetic_order": "none"}, "notes_on_the_results": {"notes": ["By Löwdin's projections, Ga's p orbital along the axis of Vzz holds 0.74 electrons, and the two across it 0.94 each on average. These counts move charge from anions to cations, so they compare only between sites with like neighbours, and to about 0.03 electron. In our tests an imbalance of under 0.2 electron followed the gradient poorly.", "At La1, La2, Ag1, Ag2 and Ag3, a coarser mesh of k-points may change the gradient by up to a quarter, or by 0.04 × 10²¹ V/m² where it is small.", "Where the asymmetry is near 1, Vzz's sign and axis say little.", "The remaining notes are on the crystal's structure and ground state.", "Another structure of this formula, one from Alexandria in space group Pmm2, lies 59 meV per atom below the crystal."]}, "run_times": {"this_property": ["r²SCAN single point with electric field gradients, 2 runs (6 atoms): 21 s (1,296 k-points) and 38 s (3,087 k-points) on 16 vCPUs (Intel Xeon).", "r²SCAN single point (6 atoms, 576 k-points): 31 s on 4 vCPUs (Intel Xeon).", "Together these used 18 vCPU-minutes."]}}